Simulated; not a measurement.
{"formula": "SiC", "space_group": "P6_3mc", "property": "point defect", "of": {"defect": "Y on C's site", "site": ["C", "2a", 0, 0, 0.1874]}, "method": {"name": "r²SCAN supercell at one k-point, searched from several starting structures in PBEsol, corrected for its size, and set against HSE06's band edges, with the energies of the states that are stable or nearly so from a larger supercell of 184 atoms", "program": "VASP 6.6.1, with our DFT code for the band edges and the permittivity, and pydefect 0.10.1 for the correction", "known_error": "This sort of defect wasn't checked systematically, but donors' levels deeper than 0.1 eV were 0.4 eV from measured ones on average, and anion vacancies' 0.6 eV; formation energies were 0.5 eV off for Schottky and Frenkel pairs, nearly all in halides, and a like calculation of neutral oxygen vacancies was 0.8 eV off; those tests had no larger supercell."}, "notes": ["The remaining notes are on the crystal's structure and ground state.", "A crystal with this formula and space group has been made, but this one began from another, predicted structure, and needn't have the same arrangement of atoms.", "The gap in r²SCAN is typically 20 to 30% too narrow, by our tests."], "caution": "Some of these results are doubtful; see the notes after them.", "values": {"host_band_gap_eV": 3.14, "stable_charges": [3, 2, 1, -1], "further_charges_may_be_stable": true, "transition_levels": [{"charges": "+3/+2", "above_valence_band_eV": 1.28, "below_conduction_band_eV": 1.87}, {"charges": "+2/+1", "above_valence_band_eV": 2.09, "below_conduction_band_eV": 1.05}, {"charges": "+1/-1", "above_valence_band_eV": 2.62, "below_conduction_band_eV": 0.52}], "formation_energy_with_fermi_level_at_valence_band_top_eV": {"+3": 6.08, "+2": 7.36, "+1": 9.45, "0": 12.09, "-1": 14.7}, "formation_energy_with_fermi_level_in_mid_gap_eV": 10.5, "growth_for_these_energies": {"favours_the_defect": "most", "chemical_potentials_from_elements_at_0_K_eV": {"Y": -1.6, "C": -0.4}, "in_equilibrium_with": ["solid YSi from the Materials Project"]}, "unpaired_electrons": {"+3": 0, "+2": 1, "+1": 0, "-1": 0}, "capture_of_a_carrier": {"charge_before": -1, "captures": "hole", "zero_phonon_line_eV": 2.61, "relaxation_energy_eV": 0.26, "mean_phonon_energy_meV": 73, "huang_rhys_factor": 3.6, "classical_barrier_to_nonradiative_capture_eV": 5.29, "emission_peak_if_radiative_eV": 2.35, "emission_width_at_300_K_eV": 0.35}}, "structure": {"cell": {"a": 3.078, "c": 10.076}, "sites": [["Si", "2a", 0, 0, 0], ["Si", "2b", "1/3", "2/3", 0.2501], ["C", "2a", 0, 0, 0.1874], ["C", "2b", "1/3", "2/3", 0.4381]], "relaxed_in": "r²SCAN", "starting_structure": "a calculated one from the Alexandria database"}, "ground_state": {"method": "r²SCAN", "program": "our DFT code", "energy_above_hull_meV_per_atom": 0, "magnetic_order": "none"}, "notes_on_the_results": {"notes": ["Charges from +3 to −1 were calculated, in a supercell of 96 atoms whose images lie 10.1 Å apart. There, at one mean-value k-point, away from Γ, VASP relaxed 39 defect structures with PBEsol, and then, with r²SCAN, the best at each charge that the defect held. A relaxation stops, often at its first step in the second functional, once it is predicted to gain under 4 meV more in the first or 8 meV in the second, and that gain is counted. One that runs out of steps may have up to 50 meV left. The size correction (after Kumagai and Oba) uses a static permittivity of 9.8 to 10.4 by axis. Each of two sites of C had its own search through the charges. The numbers here are for the site C1, on which the defect costs least in r²SCAN, to within 0.05 eV, at a charge of +1.", "Aligned by the mean electrostatic potential, HSE06's valence-band top lies 0.49 eV below r²SCAN's, and its conduction-band bottom 0.04 eV above r²SCAN's, whose gap is 2.61 eV with the supercell's settings. Unless it is said below, a deep level stays put while those edges move, so its depth changes by that edge's shift.", "With r²SCAN, VASP also relaxed the states that are stable or nearly so in a larger supercell, of 184 atoms whose images lie 13.0 Å apart, and corrected them likewise. That changed their energies by −0.09 eV at +3, −0.07 eV at +2, −0.04 eV at +1, −0.08 eV at 0 and −0.17 eV at −1. The results include those changes, while the structures, the relaxation that follows a capture and any other state's energy are the first cell's. Counting from the valence-band top, the first cell alone gave (+3/+2) at 1.25 eV; (+2/+1) at 2.06 eV; (+1/0) at 2.67 eV; (0/−1) at 2.71 eV.", "The level (+1/−1) takes more than one electron at once, but there the charge 0 lies 0.01 eV higher, so near that a negative U isn't shown.", "At a charge of −1, it has 5 C at 2.42 to 2.82 Å and 5 Si at 2.51 to 2.77 Å, where C had 4 Si at 1.89 Å, and lies 0.9 Å off the site, and 2 Si atoms have moved 1.0 Å away from the defect's site. At a charge of +1, it has 5 Si at 2.37 to 2.80 Å and 4 C at 2.39 to 2.88 Å, where C had 4 Si at 1.89 Å and 1 C at 3.08 Å, and lies 0.9 Å off the site, and one Si atom has moved 1.2 Å away from the defect's site. At a charge of +2, with one unpaired electron and 40% of the atoms' spin on one Y, it has 4 Si at 2.34 to 2.68 Å and 4 C at 2.45 to 2.73 Å, where C had 4 Si at 1.89 Å, and lies 1.0 Å off the site, and one Si atom has moved 1.2 Å away from the defect's site. At a charge of +3, it has 6 Si at 2.36 to 2.87 Å and 4 C at 2.42 to 2.71 Å, where C had 4 Si at 1.89 Å, and lies 1.0 Å off the site, and one Si atom has moved 1.2 Å away from the defect's site.", "At a charge of −1 the defect can capture a hole from the valence-band top, which frees 2.61 eV. The atoms then move, by 0.8 amu^½ Å in mass-weighted distance, and give 0.26 eV to phonons, so the emission peaks at 2.35 eV. Of that relaxation, 0.08 eV is the correction for the cell's size, mostly for the ions' polarisation beyond it. The motion and its forces are only those within the cell. By the forces that set off that motion, the phonons' mean energy is 73 meV, and so the Huang–Rhys factor is 3.6. That makes the band 0.33 eV wide at half its height in the cold, and 0.35 eV at 300 K. The two states' parabolas cross 5.3 eV up, which is the classical barrier to capture without light. Any error in HSE06's gap passes into these energies. This capture is at the level (0/−1), 2.61 eV above the valence-band top and 0.53 eV below the conduction-band bottom. That isn't among the levels above, since the state at a charge of 0 misses being stable by 0.01 eV where it comes nearest. In that state, with one unpaired electron and 47% of the atoms' spin on two Si, it has 5 C at 2.44 to 2.86 Å and 5 Si at 2.48 to 2.78 Å, where C had 4 Si at 1.89 Å, and lies 0.9 Å off the site, and 2 Si atoms have moved 1.0 Å away from the defect's site. Stiff modes rule the phonons' mean energy, so the Huang–Rhys factor is a lower bound. In our tests in GaN, this method's emission peaks were 0.15 to 0.9 eV too low.", "The levels on the other site are only for information, and are from r²SCAN's energies in the first supercell, counted from HSE06's valence-band top. On C2 it costs 0.74 eV more in mid-gap, and has (+3/+2) at 1.05 eV; (+2/+1) at 1.78 eV; (+1/0) at 2.22 eV; (0/−1) at 2.38 eV.", "The supercell's shape and volume were held, and the strain around this Y reaches its images, so the formation energies may be too high or too low.", "The size correction reaches 1.8 eV in the first supercell, so the energy at a charge of +3 is less sure. No charge more positive than +3 was calculated, though it may reach one, so a level may be missing, and the formation energy too high. Only the nearest neighbours are listed, so longer bonds may be left out. An element's sites are numbered in the order in which the structure lists them. Where Y has a partly filled d shell, its levels are less sure, since r²SCAN misplaces such a shell. HSE06 often makes so wide a gap too narrow, by a few tenths of an eV or, in the widest, by over 2 eV, so levels may lie further from one edge or both than is given, and one just inside the true gap may be missed. The edges' error also passes into the formation energies of charged states, and of those with a shallow or localised carrier.", "The functionals r²SCAN, HSE06 and DD-RSH-CAM agree that this defect can turn positive (a donor level) or negative (an acceptor level), and that it is stable at a charge of +3, +2, +1 and −1. A level counts here however deep it is, and needn't dope the crystal. Further charges may be stable in each. Of the levels that can be compared, (+2/+1) differs most: r²SCAN, HSE06 and DD-RSH-CAM put it 67%, 62% and 62% of the way up their gaps, and differ by 5% of the gap. These results aren't independent: each hybrid starts from r²SCAN's structures and spins and tries no other charge, and r²SCAN takes HSE06's band edges.", "Across a series of dopants on C's site in this crystal, r²SCAN, HSE06 and DD-RSH-CAM mostly agree on the trend of the levels that all three give as values. Among 26 dopants, 612 pairs of those levels have the same charges and lie at least 5% of the gap apart in some functional, and all three put 551 of these pairs in the same order. That leaves out any level that one of them doesn't settle, on which they may agree less. On whether a dopant can turn positive, negative, both or neither anywhere in the gap, they agree for 20 of the 24 whose stable charges all three give."]}, "run_times": {"this_property": ["Our DFT code, r²SCAN single point (8 atoms, 192 k-points): 10 s on 4 vCPUs (Intel Xeon).", "Our DFT code, HSE06 single point with band energies (8 atoms, 192 k-points, bands at 2 k-points): 10 s on 16 vCPUs (Intel Xeon).", "Our DFT code, r²SCAN single point with band energies (8 atoms, 300 k-points, bands at 4 k-points): 7 s on 4 vCPUs (Intel Xeon).", "Our DFT code, r²SCAN DFPT Γ-point phonons, permittivity and Born charges with their ground state (8 atoms, 192 k-points, further k-points of its own for the field's response): 13 s on 16 vCPUs (Intel Xeon).", "pydefect, finite-size charge corrections, 52 runs: 1 to 4 s each on 4 vCPUs (AMD EPYC), summing to 2.1 min.", "Its runs, timed or not, include those on the perfect crystal, and any on an element, but not those behind its hull of competing phases."]}}